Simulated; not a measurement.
{"formula": "Mn2NiPt6", "space_group": "Fmmm", "property": "magnetic moments under pressure", "method": {"name": "r²SCAN, from cells of slightly less and more volume with the shape and atoms relaxed, at 0 K", "program": "dft", "known_error": "In our tests of r²SCAN on three strongly magnetic metals, the net moment's fall with pressure was within 12% of the measured one in two of them, but three times too small in YFe₂, and in 29 crystals whose d ln m/d ln V was 1 or more, another meta-GGA found no magnetic order in half, and typically differed by a factor of two in the rest."}, "notes": ["The values leave out spin–orbit coupling.", "The remaining notes are on the crystal's structure and ground state.", "r²SCAN can give a metal moments that are too large, or that the real one lacks, and can choose the wrong order."], "values": {"log_moment_slope_with_log_volume": 0.66, "hydrostatic_bulk_modulus_GPa": 216}, "structure": {"cell": {"a": 3.888, "b": 11.471, "c": 11.689}, "sites": [["Mn", "8i", 0, 0, 0.3367], ["Ni", "4a", 0, 0, 0], ["Pt", "8h", 0, 0.3402, 0], ["Pt", "16m", 0, 0.1588, 0.1664]], "relaxed_in": "r²SCAN", "starting_structure": "a calculated one from the Alexandria database"}, "ground_state": {"method": "r²SCAN", "program": "dft", "energy_above_hull_meV_per_atom": 43, "magnetic_order": "antiferromagnetic"}, "notes_on_the_results": {"notes": ["With 2% less and more volume (steps of 0.02 in ln V), and the shape and atoms relaxed, in the same magnetic order, the pressure changes by +4.53 and −4.09 GPa, which is a bulk modulus of 216 GPa. Each 1% of volume changes a by 0.30%, b by 0.40% and c by 0.30%.", "The integral of the spin density's size, which is 1.15 μB per atom, changes by −1.35% when squeezed and by +1.27% when stretched, so d ln m/d ln V is 0.66."]}, "run_times": {"this_property": ["r²SCAN relaxation in a fixed cell, 6 runs (18 atoms, 324 k-points, spin-polarised): from 28 s to 3.0 min (both of those: 3 steps) on 16 vCPUs, summing to 7.2 min."]}}